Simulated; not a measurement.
{"subject": "A step of wet etching: the Sn–N bond of Sn(OH)₃–NHSn(OH)₃, attacked in water by HF₂⁻, with 3 further water molecules", "context": "The cluster is a free molecule that stands for one site of the oxidised surface of a nitride of Sn, with no lattice to hold it. A metal starts with at most four neighbours here, fewer than it has in many solids, and so may react far more easily than its film. Its levels include its uptake of water, which is taken to be fast, so they aren't like for like with a nonmetal's. It can take up only the case's own few waters, which it shares with any second metal, so it may still have too few. The etchant is met in buffered and dilute HF. Clusters and etchants are crossed systematically, so this needn't be a workable etch, and one step's rate isn't a film's etch rate.", "cluster_smiles": "[OH][Sn]([OH])([OH])[NH:2][Sn:1]([OH])([OH])[OH]", "etchant_smiles": "[F-:3].F", "numbered_atoms": "1 is the centre, 2 leaves it, and 3 or an atom like it attacks. Protons on N, O, S and halogens are free to move, so the names are of the starting forms.", "total_charge": -1, "method": {"search": "A learned potential (OrbMol-v2), with a correction for the solvent that we fitted to DFT, searched at random for the complexes, intermediates and saddles, with protons passing directly or by way of the other molecules. It kept only paths on which the named etchant breaks the named bond, though a water may bind the centre too, and which leave the cluster's other bonds whole. So an attack by another of the molecules, on another bond or on a capping group may be faster. It also left out structures with a further bridge to a metal, which can be much lower. Most of that search ran on a quicker network that we taught to copy the potential, which then refined the lowest. A second search tried more of the waters on each metal, and other ways of sharing them and their protons, at the minima and saddles of the likelier paths, and a third did so again at those that then seemed to decide the barrier. DFT converged those that seemed clearly lower, and ωB97M-V chose among them. B3LYP-D4 binds each of a metal's ligands about 10 kJ/mol more weakly than ωB97M-V. That, and its liking for H₃O⁺, were then allowed for in choosing those forms, the paths and the side wells. All structures are closed shells, so no path by way of radicals, or of the solid's own electrons and holes, was searched.", "structures_and_vibrations": "B3LYP-D4 in PySCF, in a C-PCM continuum of water with SMD's radii (but at least 2 Å for metals), then converged the lowest candidates, followed each saddle downhill to both its ends by relaxations in short steps, and gave the vibrations, by differences of its forces. Its basis is def2-SVP on H to F, and def2-TZVP on heavier atoms without the main groups' f functions, with diffuse functions on N, chalcogens and halogens. Every structure, vibration and energy here is from DFT or beyond. ", "energies": "Final energies are single points by PySCF, in the def2-TZVPD basis with density fitting, in SMD's continuum of water at 25 °C, with SMD18's radii for Br and I and at least 2 Å for each metal. Elements past Kr have def2's scalar-relativistic core potentials, and there is no other relativity, no spin–orbit coupling and no counterpoise correction. The second continuum is C-PCM, with 1.2 times the van der Waals radii (1.32 Å for H, and at least 2.4 Å for metals) and no surface tensions. The values in a vacuum are on the same structures. There most ions with two or more negative charges don't bind their last electrons, which only the basis holds in. CCSD(T) is a composite estimate of its basis limit in a vacuum, with ωB97M-V's solvation energy added: Hartree–Fock in quadruple zeta, MP2's correlation extrapolated from triple and quadruple zeta (both by PySCF), and Psi4's DLPNO-CCSD(T) less its local MP2 in triple zeta, with its normal cut-offs, but for a tight one on pairs and looser ones on triples. The bases are jun-cc-pV(n+d)Z for H, B to F and Al to Cl, cc-pwCVnZ for the d block, and aug-cc-pwCVnZ less its highest diffuse shell for the heavier p block, with core potentials from Cu on. The d block's outer cores and the heavier p block's d shells are correlated, and other cores are frozen. On 14 small reactions of ours, the local approximation was 0.014 eV (0.6% of their mean size) from canonical CCSD(T) on average, and at most 0.04 eV (3%), and bound every complex a little too weakly.", "charges_and_bond_orders": "Charges, Wiberg's bond orders (both in intrinsic atomic orbitals) and frontier levels are ωB97M-V's in SMD. Atoms are numbered by their lines in that point's own structure, and angles are in degrees.", "free_energies": "A free energy adds to each method's energy the zero-point and thermal terms of a rigid rotor and harmonic oscillator, with Grimme's free-rotor entropy for soft modes, at 1 mol/L. Each state is the lowest arrangement that was found for it, with no symmetry number or entropy of conformers, so values are for one bond. Changes of conformer and of hydrogen bonds, the moves of protons away from an intermediate's centre or within the reactants' and products' complexes, and a metal's uptake of water are all taken to be fast.", "barriers_and_rates": "The barrier is the largest rise in free energy along the path, from the separate reactants, their complex, or any intermediate that is reached before that rise's top. B3LYP-D4, with estimated thermal terms, judges which minima off the path are so reached. But where such a minimum seemed deep enough to raise the barrier, and its way in lay within about 30 kJ/mol of that top, ωB97M-V at 25 °C settles it for all methods. Every method's barrier is along the path that is lowest by ωB97M-V, which needn't be its own lowest. Rates are Eyring's, with no tunnelling or recrossing. The continuum is that of pure water at 25 °C at every temperature, which is a rough stand-in for a hot or concentrated bath, and its own entropy is counted in the energy. Bringing molecules together costs a gas's entropy here, so a barrier from the separate reactants probably grows too fast with temperature, by roughly 15 kJ/mol in 100 K, and these rates give no reliable activation energy."}, "known_errors": "These calculations missed their check against measurements, in every method. On 31 measured rates of molecules in water, ωB97M-V's barriers are 13 kJ/mol (17%) off on average, which is over a hundredfold in rate. It orders 49 of 53 clearly different pairs of molecules' rates rightly, but its differences are about as far off as the measured ones are large. Against 19 etch rates of Si, Ge and their compounds, each taken as one site's barrier, it's 27 kJ/mol (30%) off, and orders only 16 of 21 clear pairs rightly, so it doesn't predict selectivities. Its 22 activation energies are 30 kJ/mol (51%) too low on average. No molecule tested an oxidation, fluoride's attack on Si, or any bond of Si or Ge but Si–O, and nothing tested HfO₂, ZrO₂, a low-k film or any III–V compound but AlN. For metals, ωB97M-V's barriers are 15 kJ/mol (29%) too low on average for eight exchanges on dissolved Al and Ga. Against nine etch rates of metals' oxides they are 44 (54%) too low, and order only 8 of 14 clear pairs rightly. In our own tests, three new searches in place of the one, with an earlier and less thorough way of following them up, moved 102 barriers by 4 kJ/mol (6%) on average, 13 of them by over 10, and by at most 26. Converging and vibrating the structures again in a triple-zeta basis on every atom moved 21 smaller cases' barriers by 1.2 kJ/mol (1.4%) on average, and by at most 4. The forces leave out the grid's response. Adding it, on a finer grid, moved 34 structures' free energies by 0.3 kJ/mol on average (0.4% of a typical barrier), and by at most 3.", "separate_reactants": {"about": "The zero of every level is the cluster alone at 1 mol/L, and the etchant together with its waters at 1 mol/L, each in the continuum. Its metal has taken up no more water there, so the other levels include any that it then binds. The etchant's waters are arranged as in a further search, for forms with fewer hydrogen bonds, whose softer vibrations lower the free energy. ", "cluster": {"centre": "Sn6", "centre's_charge": 1.98, "centre's_neighbours": [{"atoms": "Sn6–N5", "group": "NH(Sn), which leaves", "length_ang": 2.005, "bond_order": 0.8, "charge": -1.17, "hydrogen_bonds_accepted": 0}, {"atoms": "Sn6–O7", "group": "OH", "length_ang": 1.989, "bond_order": 0.69, "charge": -0.92, "hydrogen_bonds_accepted": 0, "angle_from_the_leaving_atom": 116}, {"atoms": "Sn6–O8", "group": "OH", "length_ang": 2.0, "bond_order": 0.65, "charge": -0.9, "hydrogen_bonds_accepted": 1, "angle_from_the_leaving_atom": 101}, {"atoms": "Sn6–O9", "group": "OH", "length_ang": 1.986, "bond_order": 0.69, "charge": -0.93, "hydrogen_bonds_accepted": 0, "angle_from_the_leaving_atom": 115}], "highest_filled_eV": -10.188, "lowest_empty_eV": -0.367, "imaginary_modes_counted_as_real_per_cm": ["10i"]}, "etchant_with_its_waters": {"molecules": "HF₂⁻ + 3 H₂O", "highest_filled_eV": -11.33, "imaginary_modes_counted_as_real_per_cm": ["52i"]}}, "mechanism": "binding first: the metal takes a new group, beside its waters or in place of one, and the bond breaks afterwards", "lowest_path_found": [{"point": "the reactants' complex", "molecules": "Sn₂H₁₃NO₉ + HF₂⁻", "free_energy_at_25_C_kJ_per_mol": {"ωB97M-V": -92.4, "PBE0-D3(BJ)": -84.9, "r²SCAN-D4": -115.8, "LC-ωPBE-D3(BJ)": -87.8, "ωB97M-V in C-PCM": -109.8}, "energy_without_thermal_terms_by_ωB97M-V_kJ_per_mol": -187.1, "centre": "Sn6", "centre's_charge": 1.96, "centre's_neighbours": [{"atoms": "Sn6–N5", "group": "NH₂(Sn), which leaves", "length_ang": 2.182, "bond_order": 0.49, "charge": -0.95, "hydrogen_bonds_accepted": 0}, {"atoms": "Sn6–O7", "group": "OH", "length_ang": 2.03, "bond_order": 0.57, "charge": -0.89, "hydrogen_bonds_accepted": 1, "angle_from_the_leaving_atom": 85}, {"atoms": "Sn6–O8", "group": "OH", "length_ang": 2.013, "bond_order": 0.65, "charge": -0.95, "hydrogen_bonds_accepted": 0, "angle_from_the_leaving_atom": 88}, {"atoms": "Sn6–O9", "group": "OH", "length_ang": 2.034, "bond_order": 0.57, "charge": -0.89, "hydrogen_bonds_accepted": 1, "angle_from_the_leaving_atom": 86}, {"atoms": "Sn6–O13", "group": "OH", "length_ang": 2.041, "bond_order": 0.6, "charge": -0.96, "hydrogen_bonds_accepted": 0, "angle_from_the_leaving_atom": 174}]}, {"point": "saddle 1", "what": "Between the two ends of its descents, Sn6–F11 forms and H28 moves from F11 to F10.", "unstable_mode_per_cm": "76i", "that_mode_mostly_changes": ["Sn6–F11", "F11–H28", "F10–H28"], "free_energy_at_25_C_kJ_per_mol": {"ωB97M-V": -82.0, "PBE0-D3(BJ)": -63.7, "r²SCAN-D4": -105.9, "LC-ωPBE-D3(BJ)": -68.9, "ωB97M-V in C-PCM": -96.2}, "energy_without_thermal_terms_by_ωB97M-V_kJ_per_mol": -189.9, "centre": "Sn6", "centre's_charge": 1.93, "centre's_neighbours": [{"atoms": "Sn6–N5", "group": "NH₂(Sn), which leaves", "length_ang": 2.215, "bond_order": 0.45, "charge": -0.95, "hydrogen_bonds_accepted": 0}, {"atoms": "Sn6–O7", "group": "OH", "length_ang": 2.055, "bond_order": 0.54, "charge": -0.9, "hydrogen_bonds_accepted": 1, "angle_from_the_leaving_atom": 81}, {"atoms": "Sn6–O8", "group": "OH", "length_ang": 2.034, "bond_order": 0.6, "charge": -0.97, "hydrogen_bonds_accepted": 0, "angle_from_the_leaving_atom": 85}, {"atoms": "Sn6–O9", "group": "OH", "length_ang": 2.053, "bond_order": 0.55, "charge": -0.9, "hydrogen_bonds_accepted": 1, "angle_from_the_leaving_atom": 82}, {"atoms": "Sn6–F11", "group": "F", "length_ang": 2.436, "bond_order": 0.18, "charge": -0.59, "hydrogen_bonds_accepted": 1, "angle_from_the_leaving_atom": 111}, {"atoms": "Sn6–O13", "group": "OH", "length_ang": 2.036, "bond_order": 0.61, "charge": -0.96, "hydrogen_bonds_accepted": 0, "angle_from_the_leaving_atom": 174}], "other_changing_bonds": [{"atoms": "F10–H28", "length_ang": 1.128, "bond_order": 0.42}, {"atoms": "F11–H28", "length_ang": 1.154, "bond_order": 0.39}]}, {"point": "intermediate 1", "what": "an intermediate with the bond whole, and a new group other than water on the metal", "molecules": "Sn₂H₁₄NO₉F + F⁻", "free_energy_at_25_C_kJ_per_mol": {"ωB97M-V": -122.5, "PBE0-D3(BJ)": -108.6, "r²SCAN-D4": -147.3, "LC-ωPBE-D3(BJ)": -117.7, "ωB97M-V in C-PCM": -142.9}, "energy_without_thermal_terms_by_ωB97M-V_kJ_per_mol": -227.3, "centre": "Sn6", "centre's_charge": 1.96, "centre's_neighbours": [{"atoms": "Sn6–N5", "group": "NH₂(Sn), which leaves", "length_ang": 2.196, "bond_order": 0.46, "charge": -0.96, "hydrogen_bonds_accepted": 0}, {"atoms": "Sn6–O7", "group": "OH₂", "length_ang": 2.236, "bond_order": 0.31, "charge": -0.74, "hydrogen_bonds_accepted": 0, "angle_from_the_leaving_atom": 88}, {"atoms": "Sn6–O8", "group": "OH", "length_ang": 2.043, "bond_order": 0.58, "charge": -0.97, "hydrogen_bonds_accepted": 0, "angle_from_the_leaving_atom": 87}, {"atoms": "Sn6–O9", "group": "OH", "length_ang": 2.039, "bond_order": 0.58, "charge": -0.98, "hydrogen_bonds_accepted": 0, "angle_from_the_leaving_atom": 94}, {"atoms": "Sn6–F11", "group": "F", "length_ang": 2.036, "bond_order": 0.44, "charge": -0.7, "hydrogen_bonds_accepted": 0, "angle_from_the_leaving_atom": 172}, {"atoms": "Sn6–O13", "group": "OH", "length_ang": 2.058, "bond_order": 0.52, "charge": -0.89, "hydrogen_bonds_accepted": 1, "angle_from_the_leaving_atom": 92}]}, {"point": "saddle 2", "what": "Between the two ends of its descents, Sn6–F10 forms and H25 moves from F10 to O4.", "unstable_mode_per_cm": "47i", "that_mode_mostly_changes": ["Sn6–F10"], "free_energy_at_25_C_kJ_per_mol": {"ωB97M-V": -91.4, "PBE0-D3(BJ)": -77.6, "r²SCAN-D4": -111.8, "LC-ωPBE-D3(BJ)": -84.4, "ωB97M-V in C-PCM": -110.1}, "energy_without_thermal_terms_by_ωB97M-V_kJ_per_mol": -195.8, "centre": "Sn6", "centre's_charge": 1.98, "centre's_neighbours": [{"atoms": "Sn6–N5", "group": "NH₂(Sn), which leaves", "length_ang": 2.146, "bond_order": 0.53, "charge": -0.96, "hydrogen_bonds_accepted": 0}, {"atoms": "Sn6–O7", "group": "OH", "length_ang": 2.011, "bond_order": 0.62, "charge": -0.9, "hydrogen_bonds_accepted": 1, "angle_from_the_leaving_atom": 89}, {"atoms": "Sn6–O8", "group": "OH", "length_ang": 2.004, "bond_order": 0.65, "charge": -0.95, "hydrogen_bonds_accepted": 0, "angle_from_the_leaving_atom": 93}, {"atoms": "Sn6–F10", "group": "FH", "length_ang": 3.465, "bond_order": 0, "charge": -0.62, "hydrogen_bonds_accepted": 0, "angle_from_the_leaving_atom": 93}, {"atoms": "Sn6–F11", "group": "F", "length_ang": 2.031, "bond_order": 0.46, "charge": -0.68, "hydrogen_bonds_accepted": 0, "angle_from_the_leaving_atom": 172}, {"atoms": "Sn6–O14", "group": "OH", "length_ang": 2.027, "bond_order": 0.58, "charge": -0.88, "hydrogen_bonds_accepted": 1, "angle_from_the_leaving_atom": 88}], "other_changing_bonds": [{"atoms": "O4–H25", "length_ang": 1.338, "bond_order": 0.31}, {"atoms": "F10–H25", "length_ang": 1.046, "bond_order": 0.51}]}, {"point": "intermediate 2", "what": "an intermediate with the bond whole, and a new group other than water on the metal", "molecules": "Sn₂H₁₂NO₈F₂⁻ + H₂O", "free_energy_at_25_C_kJ_per_mol": {"ωB97M-V": -148.4, "PBE0-D3(BJ)": -129.3, "r²SCAN-D4": -171.4, "LC-ωPBE-D3(BJ)": -139.4, "ωB97M-V in C-PCM": -170.4}, "energy_without_thermal_terms_by_ωB97M-V_kJ_per_mol": -262.6, "centre": "Sn6", "centre's_charge": 1.98, "centre's_neighbours": [{"atoms": "Sn6–N5", "group": "NH₂(Sn), which leaves", "length_ang": 2.199, "bond_order": 0.45, "charge": -0.96, "hydrogen_bonds_accepted": 0}, {"atoms": "Sn6–O7", "group": "OH", "length_ang": 2.052, "bond_order": 0.55, "charge": -0.93, "hydrogen_bonds_accepted": 1, "angle_from_the_leaving_atom": 86}, {"atoms": "Sn6–F10", "group": "F", "length_ang": 2.037, "bond_order": 0.44, "charge": -0.7, "hydrogen_bonds_accepted": 0, "angle_from_the_leaving_atom": 86}, {"atoms": "Sn6–F11", "group": "F", "length_ang": 2.029, "bond_order": 0.45, "charge": -0.69, "hydrogen_bonds_accepted": 0, "angle_from_the_leaving_atom": 172}, {"atoms": "Sn6–O12", "group": "OH", "length_ang": 2.084, "bond_order": 0.48, "charge": -0.9, "hydrogen_bonds_accepted": 1, "angle_from_the_leaving_atom": 98}, {"atoms": "Sn6–O14", "group": "OH", "length_ang": 2.081, "bond_order": 0.5, "charge": -0.91, "hydrogen_bonds_accepted": 1, "angle_from_the_leaving_atom": 87}]}, {"point": "saddle 3", "what": "Between the two ends of its descents, Sn6–N5 breaks.", "unstable_mode_per_cm": "124i", "that_mode_mostly_changes": ["N5–Sn6"], "free_energy_at_25_C_kJ_per_mol": {"ωB97M-V": -77.2, "PBE0-D3(BJ)": -58.6, "r²SCAN-D4": -96.1, "LC-ωPBE-D3(BJ)": -63.8, "ωB97M-V in C-PCM": -97.3}, "energy_without_thermal_terms_by_ωB97M-V_kJ_per_mol": -184.9, "centre": "Sn6", "centre's_charge": 2.02, "centre's_neighbours": [{"atoms": "Sn6–N5", "group": "NH₂(Sn), which leaves", "length_ang": 3.139, "bond_order": 0.07, "charge": -1.0, "hydrogen_bonds_accepted": 1}, {"atoms": "Sn6–O7", "group": "OH", "length_ang": 1.992, "bond_order": 0.67, "charge": -0.95, "hydrogen_bonds_accepted": 0, "angle_from_the_leaving_atom": 63}, {"atoms": "Sn6–O8", "group": "OH", "length_ang": 2.018, "bond_order": 0.59, "charge": -0.87, "hydrogen_bonds_accepted": 1, "angle_from_the_leaving_atom": 74}, {"atoms": "Sn6–F10", "group": "F", "length_ang": 2.055, "bond_order": 0.39, "charge": -0.65, "hydrogen_bonds_accepted": 1, "angle_from_the_leaving_atom": 90}, {"atoms": "Sn6–F11", "group": "F", "length_ang": 2.03, "bond_order": 0.45, "charge": -0.69, "hydrogen_bonds_accepted": 0, "angle_from_the_leaving_atom": 87}, {"atoms": "Sn6–O14", "group": "OH", "length_ang": 1.996, "bond_order": 0.67, "charge": -0.94, "hydrogen_bonds_accepted": 0, "angle_from_the_leaving_atom": 173}]}, {"point": "the products' complex", "molecules": "SnH₉NO₅ + SnH₅O₄F₂⁻", "free_energy_at_25_C_kJ_per_mol": {"ωB97M-V": -166.8, "PBE0-D3(BJ)": -145.2, "r²SCAN-D4": -189.8, "LC-ωPBE-D3(BJ)": -159.7, "ωB97M-V in C-PCM": -187.0}, "energy_without_thermal_terms_by_ωB97M-V_kJ_per_mol": -266.7, "centre": "Sn6", "centre's_charge": 2.01, "centre's_neighbours": [{"atoms": "Sn6–N5", "group": "NH₃(Sn), which leaves", "length_ang": 4.189, "bond_order": 0, "charge": -0.79, "hydrogen_bonds_accepted": 0}, {"atoms": "Sn6–O7", "group": "OH", "length_ang": 2.038, "bond_order": 0.56, "charge": -0.93, "hydrogen_bonds_accepted": 1}, {"atoms": "Sn6–O8", "group": "OH", "length_ang": 2.034, "bond_order": 0.59, "charge": -0.97, "hydrogen_bonds_accepted": 0}, {"atoms": "Sn6–F10", "group": "F", "length_ang": 2.028, "bond_order": 0.45, "charge": -0.7, "hydrogen_bonds_accepted": 0}, {"atoms": "Sn6–F11", "group": "F", "length_ang": 2.031, "bond_order": 0.44, "charge": -0.7, "hydrogen_bonds_accepted": 0}, {"atoms": "Sn6–O12", "group": "OH", "length_ang": 2.063, "bond_order": 0.5, "charge": -0.9, "hydrogen_bonds_accepted": 1}, {"atoms": "Sn6–O14", "group": "OH₂", "length_ang": 2.201, "bond_order": 0.33, "charge": -0.75, "hydrogen_bonds_accepted": 0}]}], "barrier": {"at_25_C_kJ_per_mol": {"ωB97M-V": 71.2, "PBE0-D3(BJ)": 70.7, "r²SCAN-D4": 75.3, "LC-ωPBE-D3(BJ)": 75.6, "ωB97M-V in C-PCM": 73.2}, "range_over_the_methods_kJ_per_mol": 4.9, "that_range_as_percent_of_ωB97M-V's_barrier": 7, "by_ωB97M-V_it_runs": "from intermediate 2 to saddle 3", "its_parts_by_ωB97M-V_kJ_per_mol": {"energy_in_a_vacuum": 64.4, "the_continuum": 13.3, "zero_point_energy": -4.6, "thermal_enthalpy": 1.2, "minus_T_times_entropy": -3.1}, "the_same_rise_by_the_structures'_B3LYP-D4_kJ_per_mol": 77.1}, "rates": [{"celsius": 25, "barrier_by_ωB97M-V_kJ_per_mol": 71.2, "log10_of_the_rate_per_second_with_1_mol_per_L_of_etchant": {"ωB97M-V": 0.3, "PBE0-D3(BJ)": 0.4, "r²SCAN-D4": -0.4, "LC-ωPBE-D3(BJ)": -0.5, "ωB97M-V in C-PCM": 0.0}}, {"celsius": 80, "barrier_by_ωB97M-V_kJ_per_mol": 71.0, "log10_of_the_rate_per_second_with_1_mol_per_L_of_etchant": {"ωB97M-V": 2.4, "PBE0-D3(BJ)": 2.4, "r²SCAN-D4": 1.8, "LC-ωPBE-D3(BJ)": 1.7, "ωB97M-V in C-PCM": 2.1}}], "net_reaction": {"about": "That bond's reaction with the neutral reagent, between separate molecules in the continuum with no explicit water, each at 1 mol/L but for water, which is pure. Against eight measured equilibria, ωB97M-V's net reactions are 28 kJ/mol (109%) too favourable for the four in which HF replaces a borate's OH, and 6 (47%) off on average for the rest. Against the NBS tables (Wagman et al., J. Phys. Chem. Ref. Data 11, Suppl. 2, 1982), ωB97M-V in SMD hydrates a lone HF 14 kJ/mol (43%) too weakly, and a water 4 kJ/mol (16%) too strongly, which by itself makes the side with HF too high.", "smiles": "F + [OH][Sn]([OH])([OH])[NH][Sn]([OH])([OH])[OH] >> [NH2][Sn]([OH])([OH])[OH] + [OH][Sn]([OH])([OH])[F]", "free_energy_at_25_C_kJ_per_mol": {"ωB97M-V": -43.2, "PBE0-D3(BJ)": -40.6, "r²SCAN-D4": -49.4, "LC-ωPBE-D3(BJ)": -41.1, "CCSD(T)": -36.0, "ωB97M-V in C-PCM": -39.3}, "energy_without_thermal_terms_by_ωB97M-V_kJ_per_mol": -28.4}, "starts_in_the_search": 10383, "series": ["M(OH)₃–NHM(OH)₃, in which what changes is the element M", "Sn(OH)₃–NHSn(OH)₃ with each etchant"], "structures_ang": {"the separate cluster": ["O -0.736 1.825 3.026", "Sn -0.102 0.301 1.920", "O 1.157 -0.426 3.277", "O -1.590 -0.978 1.607", "N 0.667 0.799 0.124", "Sn 0.310 -0.106 -1.629", "O 0.042 1.099 -3.189", "O -1.360 -1.119 -1.200", "O 1.758 -1.321 -2.240", "H -1.366 2.384 2.542", "H 1.671 -1.172 2.925", "H -1.646 -1.169 0.642", "H 1.508 1.380 0.156", "H -0.626 1.781 -3.000", "H -1.480 -1.911 -1.749", "H 1.793 -1.369 -3.211"], "the reactants' complex": ["O -1.778 1.234 2.589", "Sn -1.614 0.273 0.793", "O -3.101 1.260 -0.182", "O -2.696 -1.351 1.383", "N 0.178 -0.810 1.423", "Sn 2.026 -1.071 0.292", "O 2.166 0.953 0.377", "O 2.716 -2.186 1.819", "O 0.871 -2.015 -1.090", "F -1.364 0.938 -3.239", "F -0.658 2.856 -2.225", "O -0.248 1.885 0.149", "O 3.721 -1.119 -0.842", "O -1.336 -0.649 -1.183", "H -1.355 2.105 2.548", "H -3.489 1.923 0.409", "H -3.611 -1.276 1.069", "H 0.444 -0.386 2.319", "H 2.887 1.298 -0.174", "H 3.632 -2.460 1.649", "H 1.356 -2.182 -1.914", "H -0.149 -1.751 1.667", "H 0.727 1.625 0.185", "H -0.417 2.271 -0.757", "H -1.356 -0.040 -1.974", "H 3.965 -2.030 -1.068", "H -0.499 -1.208 -1.256", "H -1.016 1.914 -2.764"], "saddle 1": ["O -1.792 1.486 2.606", "Sn -1.768 0.362 0.907", "O -3.292 1.265 -0.083", "O -2.796 -1.218 1.666", "N 0.090 -0.624 1.355", "Sn 1.828 -0.832 -0.003", "O 2.018 1.168 0.431", "O 2.683 -1.820 1.555", "O 0.578 -2.189 -0.904", "F -0.609 1.216 -2.665", "F 1.377 0.216 -2.156", "O -0.455 1.959 -0.020", "O 3.521 -1.114 -1.097", "O -1.616 -0.723 -1.060", "H -1.398 2.358 2.449", "H -3.580 2.046 0.415", "H -3.742 -1.135 1.472", "H 0.453 -0.175 2.203", "H 2.672 1.599 -0.142", "H 3.579 -2.108 1.323", "H 0.913 -2.461 -1.772", "H -0.154 -1.578 1.640", "H 0.526 1.778 0.147", "H -0.559 1.951 -0.997", "H -1.429 -0.082 -1.784", "H 3.401 -0.705 -1.968", "H -0.836 -1.365 -1.073", "H 0.384 0.729 -2.442"], "intermediate 1": ["O 0.671 1.558 -2.689", "Sn -0.015 -0.067 -1.677", "O -0.565 -1.026 -3.381", "O -0.430 -1.911 -0.585", "N 0.775 0.782 0.151", "Sn -0.100 0.683 2.163", "O -2.056 1.262 1.248", "O 0.315 2.676 2.336", "O 1.606 -0.049 3.007", "F 1.694 -3.217 -0.872", "F -1.136 0.748 3.915", "O -1.892 0.649 -1.202", "O -0.756 -1.244 1.860", "O 2.019 -1.004 -1.838", "H 0.423 1.509 -3.625", "H -0.941 -1.897 -3.177", "H -0.596 -1.712 0.405", "H 1.725 0.407 0.253", "H -2.220 2.217 1.321", "H 0.029 3.000 3.204", "H 2.204 0.680 3.235", "H 0.909 1.781 -0.039", "H -2.074 1.031 0.241", "H -2.600 0.083 -1.546", "H 2.327 -1.055 -2.757", "H -1.673 -1.358 2.151", "H 1.990 -1.983 -1.468", "H 0.366 -2.544 -0.636"], "saddle 2": ["O -3.056 0.662 0.612", "Sn -1.481 0.532 -0.696", "O -1.612 -1.712 -0.598", "O 0.153 0.087 -1.906", "N -0.256 0.375 1.141", "Sn 1.465 -0.878 1.411", "O 2.558 0.463 0.387", "O 1.512 -0.573 3.392", "O -2.643 0.390 -2.371", "F 1.535 -1.854 -1.913", "F 3.058 -2.139 1.392", "O 1.689 2.539 -1.208", "O -1.034 2.539 -0.848", "O 0.288 -2.465 0.959", "H -3.891 0.813 0.144", "H -2.467 -2.014 -0.250", "H 0.770 0.843 -1.927", "H 0.048 1.336 1.334", "H 3.468 0.155 0.249", "H 2.244 -1.056 3.809", "H 2.014 1.856 -0.578", "H -3.561 0.637 -2.181", "H 0.737 2.670 -0.980", "H -1.438 3.037 -0.121", "H 0.910 -1.016 -1.888", "H 0.801 -3.259 0.741", "H -0.915 0.148 1.894", "H -0.894 -2.116 -0.001"], "intermediate 2": ["O 0.503 -1.040 -1.522", "Sn -1.480 -0.670 -0.630", "O 1.481 -2.634 0.459", "O -3.282 -0.190 0.186", "N -0.493 0.160 1.101", "Sn 1.351 1.359 1.066", "O 2.268 -0.326 1.794", "O -1.265 1.439 -1.394", "O -1.280 -2.592 0.075", "F 0.791 2.010 2.913", "F 2.993 2.528 1.295", "O 1.982 0.885 -0.862", "O -2.277 -1.067 -2.451", "O 0.245 2.866 0.150", "H 0.955 -1.736 -0.971", "H 0.515 -2.743 0.610", "H -4.003 -0.382 -0.433", "H -0.327 -0.626 1.737", "H 3.234 -0.242 1.778", "H -0.696 2.073 -0.824", "H 1.914 1.656 -1.445", "H -1.985 -2.795 0.709", "H 1.118 -0.218 -1.374", "H -0.939 1.504 -2.306", "H 1.751 -1.840 0.987", "H -1.624 -1.509 -3.016", "H -1.189 0.746 1.574", "H -0.262 3.386 0.793"], "saddle 3": ["O 0.986 -0.006 1.488", "Sn -0.953 -1.137 1.021", "O -1.808 0.962 1.081", "O -1.171 -1.084 3.044", "N -0.651 -0.787 -1.006", "Sn 0.617 1.972 -1.803", "O 1.751 0.350 -2.026", "O -1.184 2.394 -0.997", "O 0.202 -2.855 0.969", "F 1.284 2.209 0.126", "F -0.286 1.754 -3.608", "O -2.831 -1.931 0.826", "O 2.709 -1.954 0.739", "O 1.628 3.617 -2.305", "H 1.755 -0.576 1.219", "H -1.577 1.455 1.885", "H -0.359 -0.747 3.452", "H -0.549 -1.700 -1.460", "H 1.138 -0.335 -1.675", "H -1.573 1.555 0.293", "H -3.225 -2.109 1.694", "H 0.115 -3.353 1.796", "H -1.883 2.320 -1.667", "H 1.094 0.852 1.002", "H -1.501 -0.382 -1.409", "H 1.838 -2.441 0.761", "H 2.935 -1.876 -0.200", "H 1.498 3.834 -3.242"], "the products' complex": ["O 0.798 -3.238 1.449", "Sn 1.478 -1.451 0.718", "O 3.035 -2.186 -0.394", "O 2.573 -0.947 2.378", "N 1.942 0.510 -0.212", "Sn -1.982 1.836 -0.832", "O -0.165 2.422 -0.121", "O -3.687 1.086 -1.649", "O 0.061 -1.609 -0.791", "F -2.939 3.309 0.181", "F -1.755 3.059 -2.438", "O -2.161 0.497 0.726", "O -0.100 -0.403 1.885", "O -0.801 0.407 -2.018", "H 1.130 -3.370 2.350", "H 3.132 -3.139 -0.247", "H -0.934 -0.047 1.386", "H 2.159 0.394 -1.206", "H 0.231 0.323 2.438", "H -3.922 1.586 -2.445", "H -0.667 -2.197 -0.536", "H -0.253 2.787 0.773", "H 1.161 1.199 -0.140", "H 2.767 0.924 0.230", "H 3.491 -1.233 2.253", "H -0.469 -0.442 -1.505", "H -2.850 -0.169 0.575", "H -1.275 0.093 -2.805"]}, "run_times": ["search by a learned potential (OrbMol-v2) plus a model of solvation (28 atoms): 903 s on 32 vCPUs (AMD EPYC).", "convergence of saddles, with the descents to their ends, by B3LYP-D4 in C-PCM water, in PySCF, 5 runs (28 atoms): 701 to 1,359 s each on 16 vCPUs (AMD EPYC, Intel Xeon).", "relaxation of the lowest candidates by B3LYP-D4 in C-PCM water, in PySCF, 6 runs (28 atoms): 326 to 783 s each on 16 vCPUs (AMD EPYC, Intel Xeon).", "search by a learned potential (OrbMol-v2) plus a model of solvation, 6 runs (12 to 28 atoms): 138 to 1,923 s each on 16 vCPUs (AMD EPYC, Intel Xeon).", "vibrations by B3LYP-D4 in C-PCM water, in PySCF, 7 runs (28 atoms): 779 to 1,243 s each on 32 vCPUs (AMD EPYC, Intel Xeon).", "def2-TZVPD single points in PySCF, in four functionals in SMD water, and in ωB97M-V also in C-PCM and a vacuum, 10 runs (28 atoms): 664 to 1,288 s each on 8 vCPUs (AMD EPYC, Intel Xeon).", "relaxation of the lowest candidates by B3LYP-D4 in C-PCM water, in PySCF (16 atoms): 393 s on 8 vCPUs (AMD EPYC).", "vibrations by B3LYP-D4 in C-PCM water, in PySCF (16 atoms): 296 s on 16 vCPUs (AMD EPYC).", "relaxation of the lowest candidates by B3LYP-D4 in C-PCM water, in PySCF, 7 runs (2 to 12 atoms): 12 to 130 s each on 4 vCPUs (AMD EPYC, Intel Xeon).", "vibrations by B3LYP-D4 in C-PCM water, in PySCF, 6 runs (2 to 12 atoms): 7 to 189 s each on 4 vCPUs (AMD EPYC, Intel Xeon).", "def2-TZVPD single points in PySCF, in four functionals in SMD water, and in ωB97M-V also in C-PCM and a vacuum, 6 runs (2 to 16 atoms): 11 to 459 s each on 4 vCPUs (AMD EPYC, Intel Xeon).", "search by a learned potential (OrbMol-v2) plus a model of solvation, 3 runs (2 to 10 atoms): 11 to 267 s each on 4 vCPUs (AMD EPYC)."]}